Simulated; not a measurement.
{"material": "amorphous Sb₁₄Ge₁₃Te₇₃", "nominal_atomic_percent": {"Ge": 13.0, "Sb": 14.0, "Te": 73.0}, "how_its_cells_were_made": "A learned potential (a NEP) cooled 6 melts of about 100 atoms (starting temperature 1200 K) at 0.7 to 2.1 K/ps, under 0.3 GPa, and another, PET-MAD, annealed them. VASP, in r²SCAN+rVV10 without spin, then relaxed each glass's atoms and volume at 0 K. The melts were cooled under a load, which was chosen to bring six trial glasses near their measured densities. So fast a quench leaves more disorder than a real glass has, and the composition may really crystallise or unmix.", "cells": 4, "density": {"method": "The volume that VASP's r²SCAN+rVV10 gave after the learned potential's quench.", "known_error": "It was about 4% under the measured density in 32 chalcogenide glasses and films.", "g_per_cm3": 5.73}, "thermal_conductivity": {"method": "Calculated by the harmonic theory of Allen and Feldman, in r²SCAN+rVV10 without spin, by our plane-wave PAW DFT code. That relaxed each cell's atoms again at its volume, to 0.003 eV/Å, and found its force constants by perturbation theory, at 300 eV and Γ. They were interpolated to 4×4×4 wavevectors, with the long-ranged forces of the Born charges. Those forces are left out in cells 1, 3 and 4, where the filled and empty levels at that k-point, which may be a defect's, lie within 0.5 eV, and the levels there are smeared by 0.05 eV. A mode's diffusivity sums its couplings to the others by the heat flux, and we gave that sum's delta function a Gaussian's standard deviation of 0.26 to 0.27 meV, which is four spacings of the lower half of the modes. The modes have Bose–Einstein statistics, and the structure is frozen at every temperature. Anharmonicity, the long free paths of sound waves, any electrons' heat and a film's interfaces are left out.", "known_error": "It usually reads low, and it failed its check on changes. For about 35 chalcogenide glasses and films at room temperature, it gave a median of about 0.75 of the measured value, and 0.6 to 1.15 for eight in ten. Most bulk selenides read about 0.7, as did Ge₂Sb₂Te₅, the best-measured film, while one laboratory's films and two Te-rich glasses mostly read high. It followed the changes among bulk Ge–Ga–Se glasses, but among like tellurides it did worse than assuming none. Other temperatures are unchecked, and many such glasses soften or crystallise below 600 K.", "numerical_tests": "In tests on about ten chalcogenide cells, another k-point moved the value at 300 K by up to 4%, and the recommended 500 eV by about 1% at most. Leaving out the Born charges' forces lowered it by 2 to 6%. VASP's force constants, with our own sum, gave 7% more in one cell. Twice the atoms moved GeSe₂'s by −1 ± 3%.", "cautions": ["Some of these results are doubtful; see the notes after them."], "at_300_k_w_per_m_k": 0.152, "its_standard_error_over_the_cells": 0.006, "by_cell_at_300_k_w_per_m_k": {"1": 0.161, "2": 0.136, "3": 0.154, "4": 0.159}, "thermal_diffusivity_at_300_k_mm2_per_s": 0.13, "by_temperature_w_per_m_k": {"100 K": 0.143, "150 K": 0.149, "200 K": 0.151, "250 K": 0.152, "300 K": 0.152, "400 K": 0.153, "500 K": 0.153, "600 K": 0.153}, "notes_on_the_results": {"cautions": ["In cell 4, some interpolated modes away from Γ are imaginary, and are left out."]}}, "minimum_thermal_conductivity": {"method": "Cahill and Pohl's formula, for comparison, with the speeds of sound from Voigt's averages of VASP's r²SCAN+rVV10 elastic constants. For those a learned potential proposed how the ions follow a strain.", "known_error": "It reads high. For about 35 chalcogenides, the value at 300 K was a median 1.3 times the measured one, and 1.1 to 2.1 for eight in ten. Such cells' Young's moduli average about 14% under the measured ones, so the speeds are probably a little low.", "longitudinal_and_transverse_speeds_km_per_s": [2.29, 1.25], "at_300_k_w_per_m_k": 0.25, "at_high_temperature_w_per_m_k": 0.25}, "thermodynamics": {"method": "Our harmonic sums over the same r²SCAN+rVV10 modes of our DFT code, at constant volume.", "known_error": "They weren't checked against measurements. They leave out anharmonicity, expansion, the glass transition and the configurational entropy.", "heat_capacity_j_per_g_k": {"100 K": 0.174, "150 K": 0.191, "200 K": 0.198, "250 K": 0.202, "300 K": 0.204, "400 K": 0.206, "500 K": 0.207, "600 K": 0.207}, "vibrational_entropy_at_300_k_j_per_k_and_mole_of_atoms": 49.8, "zero_point_energy_mev_per_atom": 17.6}, "vibrations": {"method": "Our sums over the same harmonic r²SCAN+rVV10 modes and Allen–Feldman diffusivities of our DFT code, with the cells pooled. A participation ratio is 1 where all atoms share a mode's energy equally.", "known_error": "They weren't checked against measurements. In four cells of various glasses, VASP's wavenumbers agreed within about 5 cm⁻¹ (root mean square). So small a cell describes the lowest band poorly, and overstates a localised mode's participation ratio.", "columns": ["per cent of the modes", "their mean diffusivity in mm²/s", "per cent of the conductivity at 300 K", "their mean participation ratio at Γ", "per cent of the infrared intensity at Γ, by the Born charges of cell 2"], "by_wavenumber_per_cm": {"0 to 20": [3.4, 0.478, 12.6, 0.38, 0.6], "20 to 40": [12.5, 0.267, 26.2, 0.5, 5.4], "40 to 60": [17.0, 0.19, 25.1, 0.5, 10.2], "60 to 80": [16.2, 0.138, 17.4, 0.46, 17.5], "80 to 100": [11.0, 0.091, 7.7, 0.32, 12.0], "100 to 120": [8.3, 0.059, 3.8, 0.22, 14.9], "120 to 140": [8.7, 0.057, 3.7, 0.25, 13.9], "140 to 160": [8.8, 0.037, 2.4, 0.19, 8.8], "160 to 180": [6.3, 0.016, 0.8, 0.1, 7.4], "180 to 200": [2.3, 0.003, 0.0, 0.03, 3.0], "200 to 220": [3.6, 0.003, 0.1, 0.03, 3.8], "220 to 240": [1.9, 0.003, 0.0, 0.04, 2.6], "240 to 260": [0.1, 0.0, 0.0, 0.02, 0.0]}}, "notes_on_the_results": {"remarks": ["1 of the 6 melts showed Bragg peaks at first, and ended amorphous only when cooled again, faster.", "2 of the 6 melts ended with crystallites or stacked layers, and are left out."]}, "run_times": ["r²SCAN+rVV10 relaxation, perturbation theory and Allen–Feldman sums in our DFT code, 3 runs (100 atoms): 3,150 to 3,291 s each on 16 vCPUs (AMD EPYC).", "r²SCAN+rVV10 relaxation, perturbation theory with a field and Allen–Feldman sums in our DFT code (100 atoms): 5,678 s on 16 vCPUs (Intel Xeon)."]}